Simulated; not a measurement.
{"formula": "Ba8PtN2", "space_group": "C2/c", "property": "relaxed structure and formation energy", "method": {"name": "r²SCAN+rVV10", "program": "our DFT code", "known_error": "On crystals of molecules or chains in our tests, it missed measured formation enthalpies by 0.07 eV per atom and volumes by 3% on average. Its competing phases and elements may have used any of our builds. Put on one zero, their energies agreed within 0.13 meV per atom in nine of ten, but about one magnetic run in fifty ended in another state."}, "notes": ["A learned potential took the relaxation's first steps, and DFT finished it. No distortion of lower symmetry was looked for, except any that an order of spins or orbitals brings, so the crystal may be unstable against one.", "The values with spin–orbit coupling rest on a further run, with no atom moved and the spins started along c. All the others leave it out. In our tests on six compounds, our DFT code and VASP differed by 0.01 eV per atom on average in the coupling's effect on the formation energy.", "The hull is built from a list of measured and predicted phases of these elements, in the same method. Most of those were relaxed by a learned potential and then loosely by DFT, which in a few left the potential's cell as it was.", "In our tests the cohesive energies of 22 transition metals missed by 0.4 eV per atom on average, and a compound carries its elements' errors in proportion.", "The states at the Fermi level are averaged over about 0.1 eV.", "A label such as Ba1 counts that element's sites, in the structure's order.", "The formation energy is relative to bcc Ba, fcc Pt and N₂ molecules.", "Our list of phases has no other structure of this formula, so none was compared.", "r²SCAN+rVV10 can give a metal moments that are too large, or that the real one lacks, and can choose the wrong order."], "caution": "Some of these results are doubtful; see the notes after them.", "values": {"formation_energy_eV_per_atom": -0.472, "energy_above_hull_meV_per_atom": 71, "cohesive_energy_eV_per_atom": 3.52, "band_gap_eV": 0.0, "states_at_fermi_level_per_eV_per_atom": 0.54, "unenhanced_sommerfeld_coefficient_mJ_per_K2_per_mol_of_atoms": 1.26, "density_g_per_cm3": 4.03, "volume_Å3_per_atom": 49.49, "magnetic_order": "ferromagnetic", "kind_of_order_is_decided_in_this_method": false, "net_moment_μB_per_formula_unit": 0.65, "formation_energy_with_spin_orbit_eV_per_atom": -0.458, "band_gap_with_spin_orbit_eV": 0.0, "dimensions_of_bonding": 1, "is_polar": false, "nearest_neighbours_Å": {"Ba–N": 2.44, "Ba–Pt": 3.1}, "neighbours": {"Ba1": "1 N at 2.50 Å and 1 Pt at 3.18 Å (N–Ba–Pt 90°)", "Ba2": "1 N at 2.50 Å and 1 Pt at 3.23 Å (N–Ba–Pt 120°)", "Ba3": "1 N at 2.52 Å and 1 Pt at 3.10 Å (N–Ba–Pt 91°)", "Ba4": "1 N at 2.44 Å", "Pt": "6 Ba (2 at 3.10, 2 at 3.18 and 2 at 3.23 Å) [octahedron, angles 76 to 102°]", "N": "4 Ba (1 at 2.44, 2 at 2.50 and 1 at 2.52 Å) [NBa₄ tetrahedron, angles 102 to 120°]"}, "shortest_distances_of_other_pairs_Å": {"Ba–Ba": 3.89}, "lowest_mixture_of_other_formulas": [{"formula": "Ba3N", "space_group": "P6_3/mcm", "share_of_atoms": 0.364, "formation_energy_eV_per_atom": -0.48, "structure_is_from": "the Materials Project"}, {"formula": "Ba3Pt", "space_group": "R-3", "share_of_atoms": 0.364, "formation_energy_eV_per_atom": -0.534, "structure_is_from": "our own calculations"}, {"formula": "Ba2N", "space_group": "R-3m", "share_of_atoms": 0.273, "formation_energy_eV_per_atom": -0.637, "structure_is_from": "the Materials Project"}], "energy_above_that_mixture_meV_per_atom": 71}, "structure": {"cell": {"a": 20.216, "b": 9.997, "c": 14.116, "beta": 130.24}, "sites": [["Ba", "8f", 0.0713, 0.2195, 0.1797], ["Ba", "8f", 0.0992, 0.2351, 0.7208], ["Ba", "8f", 0.1566, 0.0547, 0.5249], ["Ba", "8f", 0.1343, 0.4602, 0.5188], ["Pt", "4e", 0, 0.9918, 0.25], ["N", "8f", 0.077, 0.2487, 0.5249]], "relaxed_in": "r²SCAN+rVV10", "before_relaxation": {"source": "a calculated one from the Alexandria database", "space_group": "C2/c", "cell": {"a": 21.671, "b": 9.542, "c": 14.746, "beta": 130.8}, "sites": [["Ba", "8f", 0.0577, 0.2382, 0.1741], ["Ba", "8f", 0.0868, 0.2408, 0.7016], ["Ba", "8f", 0.1533, 0.0376, 0.5233], ["Ba", "8f", 0.1563, 0.4648, 0.5395], ["Pt", "4e", 0, 0.99, 0.25], ["N", "8f", 0.0863, 0.2534, 0.5285]]}}, "notes_on_the_results": {"notes": ["The strongest bonds, judged by their lengths, form chains, and the shortest contact between those is Ba–Ba at 4.56 Å.", "The magnetic order is undecided, since a rougher run with opposed spins, which are slight within the atomic spheres, ended near or below parallel spins and wasn't followed up.", "Its states at the Fermi level have no value with spin–orbit coupling, since the ground state and the further runs with it and without it don't all have the same net moment, which may or may not be the coupling's doing.", "The Ba–Ba contact of 4.56 Å isn't counted as a bond, but is at most 5% longer than the bonds in Ba metal, so the crystal's bonding may well be three-dimensional after all."]}, "run_times": {"relaxation_and_ground_state": ["The learned potential PET-MAD, first guess at the structure, which DFT may not use (22 atoms): 12 s on 4 vCPUs (AMD EPYC).", "Our DFT code, r²SCAN+rVV10 single point, 11 runs: from 24 s (22 atoms, 36 k-points, light settings) to 3.6 min (22 atoms, 36 k-points, spin-polarised, light settings) on 16 vCPUs (Intel Xeon), summing to 18 min.", "Our DFT code, r²SCAN+rVV10 relaxation, 6 runs (22 atoms): from 37 s (45 k-points, 2 steps) to 4.3 min (45 k-points, spin-polarised, 8 steps) on 16 vCPUs (Intel Xeon), summing to 12 min.", "Our DFT code, r²SCAN+rVV10 single point with band energies (22 atoms, 96 k-points, bands at 86 k-points, spin-polarised): 4.4 min on 16 vCPUs (Intel Xeon).", "Our DFT code, r²SCAN+rVV10 single point with density of states (22 atoms, 18 k-points, 144-point k-mesh for the density of states, spin-polarised): 1.7 min on 16 vCPUs (Intel Xeon).", "Our DFT code, r²SCAN+rVV10+SOC single point with density of states (22 atoms, 18 k-points, 144-point k-mesh for the density of states): 6.1 min on 16 vCPUs (Intel Xeon).", "Together these used 11 vCPU-hours."]}}